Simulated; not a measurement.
{"formula": "Fe6BC", "space_group": "Pmc2_1", "property": "Bader charges", "method": {"name": "r²SCAN, with Bader's analysis of the density", "program": "our DFT code", "known_error": "In our tests on over 100 crystals, our DFT code's and VASP's mean charges of an element differed by 0.01 e in the median, and by about 0.3 e at most, in perchlorates, where our DFT code's match a calculation with all the electrons."}, "notes": ["Sites are numbered by element in the order of the structure's list, and are given only where an element's atoms differ by 0.05 e or more.", "A Bader charge is not an oxidation state: in a salt it's usually smaller, and in an alloy it also counts how the atoms share the space.", "Our own script averages the atoms' charges, and gives any maximum of the density on a bond between two like atoms of a non-metal or metalloid to those atoms.", "Electrons between the atoms, as in an electride, count as an atom's unless the density has a maximum there.", "The remaining notes are on the crystal's structure and ground state.", "r²SCAN puts the magnetic metals Cr, Fe and Co too low in energy beside many of their compounds, so one that has been made can seem unstable, most of all where that element is among its competing phases.", "r²SCAN can give a metal moments that are too large, or that the real one lacks, and can choose the wrong order."], "structure": {"cell": {"a": 6.602, "b": 4.418, "c": 5.339}, "sites": [["Fe", "2a", 0, 0.137, 0], ["Fe", "2b", 0.5, 0.4005, 0.0521], ["Fe", "4c", 0.1974, 0.401, 0.3423], ["Fe", "4c", 0.3124, 0.0916, 0.6908], ["B", "2a", 0, 0.3231, 0.6333], ["C", "2b", 0.5, 0.1839, 0.395]], "relaxed_in": "r²SCAN", "starting_structure": "a calculated one from the Materials Project"}, "values": {"mean_charges_e": {"Fe": 0.36, "B": -0.83, "C": -1.35}, "charges_of_unlike_sites_e": {"Fe1": 0.39, "Fe2": 0.48, "Fe3": 0.27, "Fe4": 0.39}, "mean_basin_volumes_Å3": {"Fe": 10.1, "B": 8.6, "C": 8.9}}, "ground_state": {"method": "r²SCAN", "program": "our DFT code", "energy_above_hull_meV_per_atom": 97, "magnetic_order": "ferromagnetic"}, "run_times": {"this_property": ["Our DFT code, r²SCAN single point with Bader charges (16 atoms, 560 k-points, spin-polarised): 1.8 min on 16 vCPUs (AMD EPYC)."]}}